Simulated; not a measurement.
{"step": "CH3C(CH)(CH3)NH2* → CH3C(C)(CH3)NH2* + H*", "face": "Ir(111)", "about": "Part of a network of reactions for the thermal atomic layer deposition of Ir on itself. The slab was cut from the crystal at rev-vdW-DF2's lattice (a = 3.859 Å), and is 11.1 Å thick, with its lowest 67% of atoms held. In rev-vdW-DF2's tests of this slab with Cl, CO and an adatom, a finer k-mesh than the energies' moved an energy of adsorption by up to 0.02 eV (1.0%), a wider cell (where the site was the same) by 0.05 eV (2.3%), and more held layers by 0.06 eV (2.9%), where the percentages are of those energies' mean size.", "method": "Plane-wave PAW DFT in our DFT code. rev-vdW-DF2 made the structures and vibrations, from starts that learned potentials proposed, and r²SCAN+rVV10, optB88-vdW and RPBE are single points on those structures. optB88-vdW is close kin to rev-vdW-DF2, so their agreement shows little, and RPBE has no dispersion, so it binds large fragments too weakly. A star marks what is adsorbed. Each fragment is alone in its cell on a clean face, where a film that grows is crowded and rough. Energies are electronic, with no zero-point energy unless they say so. The slab is Ir96, with its lowest 64 atoms held, in a cell of 1.03 nm² by 30 Å, with a dipole correction. Its k-mesh is 2×2 shifted for structures and 3×3 shifted for energies, which are extrapolated from a Gaussian smearing of 0.2 eV. Each energy had a search for lower electronic states. rev-vdW-DF2's also tested for a magnet, and the other methods have spin only where it found one. Wavenumbers are with the slab held still, so by the reduced mass the stretch of a bond to one of its atoms is too low, by up to about half where that atom is much the lighter. Reactants and products are each at their lowest found, and apart, from runs that aren't among those timed here. Atoms count as bonded within 1.22 times the sum of their covalent radii plus 0.1 Å, and hollows of different stacking aren't told apart.", "search": "The learned potential PET-MAD began 18 scans and 40 guesses with the bonds half made, and refined the lowest, which it also tried at 24 other places. Another learned potential climbed from 32 copies of the lowest tops. DFT tried 3 of the lowest paths, and a lower one may exist. Moves between sites and conformers are taken to be faster than the step. One calculator jumped between all these structures, which is the likely cause of any warning on its trajectory's energy.", "known_errors": ["Against 15 barriers of small molecules on Ru, Rh, Ir and NiAl, derived from measurements (three are those of functionals that match molecular beams, one of them RPBE), the mean absolute error was 0.41 eV (46% of the mean size) in rev-vdW-DF2, 0.50 (55%) in r²SCAN+rVV10, 0.35 (39%) in optB88-vdW and 0.16 (18%) in RPBE. On average rev-vdW-DF2 put the 7 from the gas 0.56 eV (77%) too low, the 5 splittings on the surface 0.29 eV (31%) too low and the 3 recombinations 0.28 eV (22%) too high. In rev-vdW-DF2, 29 differences between them of over 0.2 eV (0.87 on average) were 58% off, and 86% had the right sign. So rev-vdW-DF2 missed our pass mark (0.2 eV and 25%, with differences under 50% off and 85% right in sign). RPBE met it. Trends between faces are barely tested. No measured case had a halogen, a precursor or a large ligand, or was on Mo or a silicide.", "A random 162 steps were searched again on PET-MAD alone, about three times as hard and from another seed. In rev-vdW-DF2 its top was over 0.1 eV lower (about 14% of a typical barrier) in 24, and that much higher in 11. Only 10 of the lower ones were converged saddles that lead to the products, and those were at most 0.5 eV lower.", "As a test of the program alone, VASP made r²SCAN+rVV10 single points on the same structures for 1099 steps of smaller fragments without spin. Its barriers differed from our DFT code's by a mean 0.004 eV (0.6% of their mean size), and by at most 0.03."], "outcome": "The top is a saddle that was converged on DFT's forces, with a negative curvature along its mode. DFT relaxations from its two sides gave the structures before and after it. Those could stop at 0.05 eV/Å, so either may be a shelf and no true minimum.", "top_above_the_reactants_eV": {"rev-vdW-DF2": 0.48, "r²SCAN+rVV10": 0.44, "optB88-vdW": 0.55, "RPBE": 0.55, "range": "0.11 eV, 22% of their mean size (0.11 eV without RPBE)"}, "reaction_energy_eV": {"rev-vdW-DF2": -0.16, "r²SCAN+rVV10": -0.24, "optB88-vdW": -0.09, "RPBE": -0.1, "range": "0.15 eV, 102% of their mean size (0.15 eV without RPBE)", "signs": "agree"}, "rates": {"about": "By transition-state theory, at kT/h over the highest in free energy of the top and the two sides, with no tunnelling, diffusion or count of equivalent paths. Where two fragments meet, a constant is per site, and is to be multiplied by both coverages. The adsorbate's atoms vibrate harmonically on a rigid slab, with imaginary modes and those under 50 cm⁻¹ raised to that, which understates the entropy of what is loosely bound.", "°C": [200, 300, 400], "forward": {"rev-vdW-DF2_zero_point_change_to_the_top_eV": -0.16, "rev-vdW-DF2_prefactor_over_the_top_at_300_°C_per_s": "9.3e+12", "log10_rate_constant_per_s": {"rev-vdW-DF2": [9.4, 10.1, 10.6], "r²SCAN+rVV10": [9.9, 10.5, 10.9], "optB88-vdW": [8.7, 9.5, 10.1], "RPBE": [8.7, 9.5, 10.1], "range": [1.2, 1.0, 0.8], "range_without_RPBE": [1.2, 1.0, 0.8]}}, "backward": {"rev-vdW-DF2_zero_point_change_to_the_top_eV": -0.04, "rev-vdW-DF2_prefactor_over_the_top_at_300_°C_per_s": "6.4e+12", "log10_rate_constant_per_s": {"rev-vdW-DF2": [6.3, 7.5, 8.3], "r²SCAN+rVV10": [6.0, 7.2, 8.0], "optB88-vdW": [6.4, 7.5, 8.3], "RPBE": [6.3, 7.4, 8.3], "range": [0.4, 0.3, 0.3], "range_without_RPBE": [0.4, 0.3, 0.3]}}}, "in_rev-vdW-DF2": {"apart": {"CH3C(CH)(CH3)NH2*": "C to 2 Ir; N to 1 Ir", "CH3C(C)(CH3)NH2*": "C to 3 Ir; N to 1 Ir", "H*": "H to 1 Ir"}, "along_the_path": {"before": {"eV_against_the_top_on_the_structures_mesh": -0.47, "parting_C1–H2_Å": 1.11, "bonded": "C to 2 Ir; N to 1 Ir"}, "top": {"eV_against_the_top_on_the_structures_mesh": 0.0, "parting_C1–H2_Å": 1.5, "bonded": "C to 3 Ir; H to 1 Ir; N to 1 Ir"}, "after": {"eV_against_the_top_on_the_structures_mesh": -0.53, "parting_C1–H2_Å": 2.52, "bonded": "C to 3 Ir; H to 1 Ir; N to 1 Ir"}}, "at_the_top": {"bonds_to_the_slab_Å": {"C1–Ir(s)": [2.0, 2.01, 2.22], "H2–Ir(s)": [1.7], "N12–Ir(s)": [2.21]}, "own_bonds_Å": {"C1–C3": 1.54, "C3–C4": 1.53, "C3–C8": 1.53, "C3–N12": 1.55}, "bader_charge_e": -0.1, "bader_charges_e": {"C1": -0.35, "C3": 0.3, "C4": 0.01, "C8": 0.01, "N12": -0.91}, "work_function_eV": {"clean": 5.75, "with_it": 4.3}, "d_band_centre_of_the_bonded_atoms_when_clean_eV": -2.13, "largest_move_of_a_slab_atom_Å": 0.2, "wavenumbers_cm-1": "743i 66 105 132 235 239 247 263 326 379 405 514 556 588 603 614 744 862 915 967 984 1034 1050 1129 1189 1254 1347 1368 1421 1429 1439 1449 1548 1833 2936 2940 3005 3007 3014 3017 3338 3414", "structure_Å": "C1 0.00 0.00 1.35; H2 0.01 -1.42 1.82; C3 0.00 0.78 2.68; C4 1.27 0.50 3.50; H5 1.33 -0.57 3.74; H6 1.24 1.07 4.44; H7 2.17 0.77 2.93; C8 -1.26 0.51 3.50; H9 -1.24 1.07 4.44; H10 -2.16 0.78 2.93; H11 -1.32 -0.57 3.74; N12 0.01 2.26 2.25; H13 -0.82 2.73 2.64; H14 0.84 2.72 2.64; Ir(s) 0.01 -1.89 0.19; Ir(s) -1.43 0.46 0.02; Ir(s) 1.43 0.45 0.02; Ir(s) 0.00 2.82 0.11"}}, "run_times": ["a search for a fragment's poses with the learned potential PET-MAD (110 atoms): 951 s on 16 vCPUs (AMD EPYC).", "a search for a step's saddles with the learned potential PET-MAD (110 atoms): 960 s on 16 vCPUs (AMD EPYC).", "rev-vdW-DF2 search for a saddle and its ends in our DFT code, with the learned potential PET-MAD choosing the steps, 2 runs (110 atoms): 845 to 1,214 s each on 16 vCPUs (AMD EPYC).", "rev-vdW-DF2 relaxation of a slab in our DFT code (96 atoms): 58 s on 16 vCPUs (AMD EPYC).", "rev-vdW-DF2 single point on a slab in our DFT code, with a search for lower electronic states, 3 runs (96 to 110 atoms): 37 to 697 s each on 16 vCPUs (AMD EPYC).", "r²SCAN+rVV10 single point on a slab in our DFT code, with a search for lower electronic states, 2 runs (96 to 110 atoms): 276 to 422 s each on 16 vCPUs (AMD EPYC).", "optB88-vdW single point on a slab in our DFT code, with a search for lower electronic states, 2 runs (96 to 110 atoms): 70 to 97 s each on 16 vCPUs (AMD EPYC).", "RPBE single point on a slab in our DFT code, with a search for lower electronic states, 2 runs (96 to 110 atoms): 52 to 98 s each on 16 vCPUs (AMD EPYC).", "searches for saddles and their ends with a learned potential, and not DFT (110 atoms): 18 s on one shared H100.", "rev-vdW-DF2 force constants of an adsorbate by finite differences in our DFT code, 3 runs (110 atoms): 879 to 1,079 s each on 16 vCPUs (AMD EPYC)."]}